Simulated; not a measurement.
{"material": "amorphous SiO₂/largely crystalline HfO₂ with an oxide layer of 50% Al and 50% Tm", "family": "dipole layers between amorphous silica and largely crystalline hafnia", "design": {"dopant": "Tm", "codopant": "Al", "share": 50}, "added_cations_1e14_per_cm2": {"Al": 3.63, "Tm": 3.63}, "method": "Learned potentials made this structure. NEP89 quenched the two films, and PET-MAD relaxed them, and then, with every mass set to 25 u, melted the middle of the stack at 5000 K, held it at 3200 K for 4.5 ps, cooled it to 1400 K in 9 ps and then to 100 K, and relaxed it. r²SCAN in our DFT code at 500 eV (PAW, Γ point, dipole correction) then relaxed it for up to 12 steps, towards 0.12 eV/Å. Atoms tagged 0 stayed where the potentials put them, and those tagged 2 moved as one body. The undoped stacks' and crystalline oxides' values were calculated beforehand in our DFT code, with the same PAW files. A threshold shift is the vacuum step of a blank, which is the same stack with a layer of HfO₂, less this stack's. The learned potential is poor for open 4f shells, so it melted Lu in place of Tm, and only the DFT relaxation tells the two apart. There Tm is trivalent, with its 4f electrons held in the core, so their levels are left out of the gap.", "check_against_measurements": "This method missed its check: for six elements, differences between mean shifts were 0.32 V off, where 0.25 was allowed and predicting no change gives 0.44. That supports a large change's direction, and not its size. The other quantities are unchecked. Measured with Al alone, in other stacks: +40 mV for each 10¹⁴/cm² (Suarez-Segovia et al., IEEE Electron Device Letters), and +0.12 V for 0.56 nm of its oxide (Zheng et al., IEEE Transactions on Electron Devices, 2022). No measured shift was compared for Tm.", "limits": "There is no silicon channel, gate metal or fixed charge, and the layer was put at the interface by hand. The potentials have no explicit long-range electrostatics. PET-MAD's energies favour large dipoles more than r²SCAN's do, so it probably exaggerates differences between layers. The slab's free faces can set its gap. The melt's height is fixed by an assumed volume for each oxide, which the added thickness mostly repeats.", "note": "This is one small glass. Its step scatters from glass to glass by 0.6 to 1.2 V, depending on the layer, so only the mean of many is a prediction. A state's shares are as our DFT code divides it among the atoms, and another division would give other shares.", "caution": "Some of these results are doubtful; see the notes after them.", "zero_of_the_shifts": "The blank only adds HfO₂ to HfO₂, which should shift nothing, yet its vacuum step lies 0.26 ± 0.05 V from that of the stack with no layer, for an unknown cause. So the zero of these shifts is unsure by about that much, and those from the blank were mostly more negative than the measured ones. This layer's mean shift is negative from the blank and positive from the stack with no layer, so the calculation doesn't show which way it moves a threshold.", "threshold_shift_of_all_cells_V": {"mean": -0.088, "standard_error": 0.086, "cells": 127, "mean_from_the_stack_with_no_layer": 0.173}, "r2SCAN": {"vacuum_step_hafnia_less_silica_eV": -2.214, "slab_gap_eV": 4.028, "highest_filled_state_shares": {"O": 0.96, "Si": 0.03, "Hf": 0.0, "Tm": 0.01, "Al": 0.0}, "lowest_empty_state_shares": {"O": 0.45, "Si": 0.0, "Hf": 0.49, "Tm": 0.03, "Al": 0.02}, "threshold_shift_V": 0.423, "largest_force_left_eV_per_angstrom": 0.322, "dopants": {"Al": {"effective_coordination_number": 4.17, "oxygen_bond_angstrom": 1.823, "share_of_its_oxygens_on_Si": 0.35, "share_of_its_oxygens_on_Hf": 0.59}, "Tm": {"effective_coordination_number": 5.26, "oxygen_bond_angstrom": 2.219, "share_of_its_oxygens_on_Si": 0.45, "share_of_its_oxygens_on_Hf": 0.59}}, "Si_O_Si_bridges": 41, "oxygens_on_one_Si": 14, "O_O_bonds": 0}, "structure_from_the_learned_potentials": {"cell_angstrom": [10.5, 10.5, 29.0], "elements": "O O Si O Si O Si O O O O Si O Si O O Si O O O O O O Si O O O O Si O O O Si Si Si O O Si O O Si O Si O O Si Si O O Si O Si Si O Si Si O O O O O O O O O O O Si O O Si Si Hf O O Hf O Hf Hf O O O O O O Hf O Hf O O O O O Hf Hf O Hf Hf O O Hf Hf O O Hf Hf Hf O O Hf O Hf O O O O O O Hf Hf O O O Hf O Hf O O O O O O O O O O O O Hf O O O Hf Hf O Tm O O Tm O O O Tm Al Al Al O Al O O O O O Tm", "tags": "11100011000100101010111111001111011110100100110001010000101110011011010122222211221222221121222212211121121121211122221212121121112111112112112111111111111111111111", "positions_angstrom": [[7.169, 3.042, 10.762], [3.186, 8.383, 11.072], [1.181, 6.379, 13.699], [10.055, 2.446, 9.112], [4.059, 4.326, 6.162], [10.076, 6.903, 7.954], [2.284, 7.06, 10.815], [0.956, 2.452, 11.468], [9.13, 8.247, 6.075], [6.52, 6.773, 7.917], [8.006, 0.011, 6.007], [4.766, 8.171, 11.386], [5.602, 4.932, 6.096], [1.937, 6.441, 5.854], [1.069, 7.547, 9.894], [5.473, 0.71, 6.745], [5.829, 5.642, 11.605], [7.048, 4.171, 8.149], [6.984, 6.726, 11.871], [9.766, 10.467, 7.86], [8.914, 0.385, 10.309], [5.506, 7.96, 9.967], [3.934, 0.815, 10.602], [3.895, 1.859, 9.415], [5.346, 2.455, 8.973], [9.372, 6.597, 12.118], [3.003, 5.303, 5.316], [2.064, 6.485, 7.479], [8.889, 0.145, 11.912], [8.313, 4.076, 13.177], [3.227, 3.246, 9.945], [3.078, 5.91, 9.98], [3.913, 1.186, 6.589], [8.286, 7.617, 11.48], [6.358, 3.595, 9.502], [1.634, 6.548, 12.174], [9.719, 8.923, 17.542], [9.46, 9.825, 6.37], [5.675, 4.981, 10.163], [7.665, 1.368, 8.202], [1.809, 9.397, 6.112], [8.142, 7.783, 9.865], [6.841, 5.403, 7.094], [6.835, 9.361, 8.121], [8.436, 9.074, 12.142], [0.305, 3.338, 10.242], [6.793, 7.977, 8.976], [0.389, 10.054, 5.586], [3.007, 0.001, 5.879], [5.325, 2.384, 14.887], [3.948, 2.685, 5.87], [2.776, 4.555, 9.106], [1.074, 7.456, 8.315], [0.328, 6.162, 5.549], [9.141, 1.09, 8.876], [9.542, 6.713, 6.427], [4.66, 3.889, 15.152], [3.537, 4.511, 7.643], [2.248, 1.122, 13.442], [6.879, 2.404, 15.308], [1.165, 4.334, 9.26], [3.166, 1.264, 8.034], [1.465, 8.93, 7.674], [9.823, 4.337, 11.056], [5.4, 9.257, 12.311], [2.218, 7.992, 5.35], [0.806, 3.645, 19.21], [9.489, 4.999, 12.476], [8.254, 5.712, 6.314], [2.657, 6.111, 14.424], [6.946, 0.243, 7.251], [0.754, 1.585, 12.885], [9.883, 8.808, 23.246], [2.879, 2.311, 21.678], [8.128, 4.715, 23.673], [8.131, 0.9, 22.158], [9.877, 2.313, 21.675], [4.63, 0.9, 22.161], [4.67, 5.138, 18.536], [1.067, 8.905, 19.478], [2.879, 7.558, 21.661], [1.131, 9.952, 23.678], [4.671, 6.418, 20.096], [8.134, 9.957, 23.679], [9.881, 5.031, 21.859], [6.381, 8.809, 23.25], [6.379, 10.285, 21.869], [1.132, 6.146, 22.141], [9.796, 6.352, 18.182], [8.108, 1.073, 20.018], [4.627, 9.956, 23.684], [9.815, 0.984, 18.019], [9.886, 7.559, 21.659], [2.881, 3.564, 23.259], [6.38, 3.567, 23.254], [8.129, 2.271, 23.63], [2.861, 2.526, 19.52], [9.879, 3.565, 23.257], [9.882, 10.285, 21.863], [8.262, 3.621, 19.527], [1.212, 10.422, 18.058], [4.586, 5.591, 14.24], [4.632, 2.269, 23.635], [1.237, 6.415, 19.966], [8.022, 5.128, 18.17], [1.131, 0.9, 22.157], [9.858, 2.321, 19.583], [4.972, 8.819, 19.49], [1.131, 7.51, 23.617], [9.787, 7.802, 19.576], [1.131, 4.709, 23.675], [1.377, 5.387, 18.26], [1.133, 1.181, 20.007], [6.312, 6.658, 18.139], [6.381, 5.032, 21.853], [8.134, 7.516, 23.612], [6.376, 2.311, 21.674], [2.882, 5.029, 21.861], [3.104, 7.932, 19.528], [8.131, 6.149, 22.139], [2.972, 4.074, 18.081], [4.632, 4.713, 23.675], [8.04, 6.404, 20.031], [2.88, 8.807, 23.249], [2.801, 1.208, 18.04], [8.038, 10.333, 18.213], [1.126, 2.266, 23.632], [4.637, 3.673, 19.912], [9.082, 4.204, 16.811], [6.526, 1.187, 18.051], [6.383, 7.562, 21.66], [2.985, 9.109, 17.794], [3.18, 6.566, 18.046], [6.596, 9.268, 17.088], [10.424, 0.246, 12.455], [6.278, 4.032, 18.01], [4.634, 7.515, 23.612], [5.448, 2.072, 13.233], [6.38, 2.528, 19.546], [2.881, 10.283, 21.865], [7.952, 8.84, 19.548], [4.62, 1.19, 19.939], [4.631, 6.148, 22.14], [9.89, 7.389, 16.256], [0.018, 2.302, 14.11], [4.718, 10.478, 18.058], [4.252, 1.284, 15.485], [3.42, 9.4, 14.497], [2.774, 7.976, 15.86], [0.135, 5.111, 13.682], [1.424, 10.288, 16.086], [8.001, 6.868, 16.075], [4.208, 0.419, 12.576], [2.697, 0.402, 15.034], [7.048, 2.744, 12.474], [6.424, 7.651, 19.789], [5.076, 6.981, 15.6], [6.462, 7.576, 16.592], [4.596, 6.634, 12.156], [7.988, 1.245, 12.67], [1.134, 6.468, 16.593], [0.512, 7.632, 14.502], [5.775, 4.597, 12.831], [8.858, 3.085, 15.067]]}, "structure_after_r2SCAN": {"cell_angstrom": [10.5, 10.5, 29.0], "elements": "O O Si O Si O Si O O O O Si O Si O O Si O O O O O O Si O O O O Si O O O Si Si Si O O Si O O Si O Si O O Si Si O O Si O Si Si O Si Si O O O O O O O O O O O Si O O Si Si Hf O O Hf O Hf Hf O O O O O O Hf O Hf O O O O O Hf Hf O Hf Hf O O Hf Hf O O Hf Hf Hf O O Hf O Hf O O O O O O Hf Hf O O O Hf O Hf O O O O O O O O O O O O Hf O O O Hf Hf O Tm O O Tm O O O Tm Al Al Al O Al O O O O O Tm", "tags": "11100011000100101010111111001111011110100100110001010000101110011011010122222211221222221121222212211121121121211122221212121121112111112112112111111111111111111111", "positions_angstrom": [[7.264, 2.997, 10.727], [3.206, 8.291, 11.181], [1.275, 6.288, 13.542], [10.055, 2.446, 9.112], [4.059, 4.326, 6.162], [10.076, 6.903, 7.954], [2.327, 6.991, 10.757], [1.049, 2.451, 11.369], [9.13, 8.247, 6.075], [6.52, 6.773, 7.917], [8.006, 0.011, 6.007], [4.806, 8.083, 11.372], [5.602, 4.932, 6.096], [1.937, 6.441, 5.854], [1.106, 7.554, 9.895], [5.473, 0.71, 6.745], [5.942, 5.577, 11.553], [7.048, 4.171, 8.149], [7.056, 6.692, 11.82], [9.766, 10.467, 7.86], [8.946, 0.358, 10.3], [5.483, 7.917, 9.926], [3.978, 0.773, 10.586], [3.915, 1.832, 9.411], [5.375, 2.406, 8.979], [9.425, 6.564, 12.09], [3.003, 5.303, 5.316], [2.064, 6.485, 7.479], [9.027, 0.118, 11.893], [8.431, 4.001, 13.211], [3.269, 3.232, 9.942], [3.165, 5.919, 9.886], [3.913, 1.186, 6.589], [8.35, 7.61, 11.461], [6.404, 3.536, 9.485], [1.684, 6.23, 12.002], [9.75, 9.07, 17.104], [9.46, 9.825, 6.37], [5.708, 4.911, 10.138], [7.665, 1.368, 8.202], [1.809, 9.397, 6.112], [8.153, 7.823, 9.862], [6.841, 5.403, 7.094], [6.835, 9.361, 8.121], [8.57, 9.047, 12.17], [0.338, 3.344, 10.197], [6.793, 7.977, 8.976], [0.389, 10.054, 5.586], [3.007, 0.001, 5.879], [5.526, 2.371, 14.819], [3.948, 2.685, 5.87], [2.816, 4.535, 9.095], [1.074, 7.456, 8.315], [0.328, 6.162, 5.549], [9.141, 1.09, 8.876], [9.542, 6.713, 6.427], [4.822, 3.849, 15.138], [3.537, 4.511, 7.643], [2.433, 1.203, 13.286], [7.088, 2.431, 15.231], [1.203, 4.344, 9.241], [3.166, 1.264, 8.034], [1.465, 8.93, 7.674], [9.858, 4.306, 11.055], [5.53, 9.15, 12.254], [2.218, 7.992, 5.35], [0.939, 3.681, 18.99], [9.533, 4.97, 12.469], [8.254, 5.712, 6.314], [2.735, 5.982, 14.255], [6.946, 0.243, 7.251], [0.918, 1.575, 12.751], [9.856, 8.808, 22.688], [2.853, 2.311, 21.119], [8.102, 4.715, 23.115], [8.105, 0.901, 21.6], [9.851, 2.313, 21.116], [4.604, 0.901, 21.603], [4.628, 5.158, 17.905], [1.05, 8.933, 19.028], [2.853, 7.558, 21.103], [1.104, 9.953, 23.12], [4.612, 6.377, 19.508], [8.108, 9.957, 23.121], [9.855, 5.031, 21.3], [6.355, 8.81, 22.692], [6.353, 10.285, 21.311], [1.106, 6.146, 21.583], [9.638, 6.522, 17.594], [8.165, 1.098, 19.458], [4.601, 9.956, 23.126], [9.744, 1.144, 17.35], [9.86, 7.559, 21.1], [2.855, 3.564, 22.701], [6.354, 3.567, 22.696], [8.102, 2.271, 23.072], [2.801, 2.561, 18.972], [9.853, 3.565, 22.698], [9.856, 10.285, 21.304], [8.153, 3.678, 19.288], [1.13, 10.455, 17.602], [4.65, 5.476, 14.084], [4.606, 2.269, 23.076], [1.15, 6.423, 19.383], [8.06, 5.164, 17.942], [1.104, 0.9, 21.598], [9.817, 2.49, 18.93], [4.933, 8.814, 18.96], [1.104, 7.51, 23.059], [9.793, 7.881, 19.053], [1.105, 4.709, 23.116], [1.247, 5.302, 17.729], [1.024, 1.187, 19.415], [6.415, 6.721, 17.661], [6.354, 5.032, 21.295], [8.107, 7.516, 23.054], [6.35, 2.312, 21.116], [2.856, 5.029, 21.302], [3.061, 7.912, 18.99], [8.105, 6.15, 21.581], [2.892, 4.1, 17.506], [4.606, 4.713, 23.117], [8.077, 6.412, 19.541], [2.854, 8.807, 22.691], [2.737, 1.252, 17.482], [8.031, 10.405, 17.708], [1.1, 2.266, 23.073], [4.586, 3.694, 19.277], [9.585, 3.966, 17.078], [6.497, 1.228, 17.584], [6.356, 7.562, 21.102], [2.919, 9.158, 17.357], [3.102, 6.583, 17.469], [6.626, 9.322, 16.599], [10.586, 0.222, 12.375], [6.366, 4.119, 17.544], [4.608, 7.516, 23.054], [5.64, 2.055, 13.187], [6.325, 2.566, 19.044], [2.854, 10.284, 21.307], [7.925, 8.866, 19.036], [4.588, 1.204, 19.415], [4.605, 6.148, 21.581], [9.905, 7.584, 15.73], [0.225, 2.304, 14.0], [4.694, 10.518, 17.528], [4.43, 1.258, 15.368], [3.584, 9.502, 14.351], [2.791, 7.957, 15.5], [0.152, 5.104, 13.694], [1.351, 10.294, 15.642], [8.066, 7.021, 15.417], [4.399, 0.359, 12.557], [2.766, 0.463, 14.875], [7.222, 2.727, 12.451], [6.393, 7.749, 19.241], [5.11, 6.951, 15.297], [6.558, 7.632, 16.108], [4.683, 6.529, 12.104], [8.17, 1.227, 12.69], [1.0, 6.451, 16.109], [0.755, 7.726, 14.102], [5.938, 4.528, 12.775], [9.14, 2.961, 15.102]]}, "notes_on_the_results": {"known_limit": "Where our DFT code holds a lanthanide's 4f shell in the core, it uses pslibrary's PAW files with an added f projector. That projector was set by agreement with VASP, so a repeat in VASP isn't wholly independent. "}, "run_times": ["melt and quench of 2 cells with the learned potential PET-MAD, 64 runs (164 atoms): 3,037 to 5,929 s each on 4 vCPUs (AMD EPYC, Intel Xeon).", "r²SCAN relaxation in our DFT code, 127 runs (164 atoms): 94 to 840 s each on 16 vCPUs (AMD EPYC, Intel Xeon).", "HSE06 single point in our DFT code, 4 runs (164 atoms): 530 to 1,198 s each on 16 vCPUs (AMD EPYC, Intel Xeon)."]}